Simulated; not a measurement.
{"formula": "Zr(H2PO4)(PO4)·2H2O", "space_group": "P2_1", "property": "Pockels effect", "method": {"name": "r²SCAN perturbation theory for χ⁽²⁾, the Raman tensors and the Born charges, and r²SCAN+rVV10 finite displacements for the vibrations at Γ, in a clamped cell at 0 K and at low optical frequency", "program": "The DFT code, with our own scripts for combining those by Veithen, Gonze and Ghosez's formula", "known_error": "In our tests on ten bulk crystals with gaps over 1.5 eV in r²SCAN, a main entry was typically 16% from the measured one and 0.6 to 1.3 times it, but three or four times off against films of AlN and GaN, and other entries were rougher."}, "notes": ["r is in Voigt's notation, with x along a, y along b and z normal to both. Symmetry gives the entries that aren't listed, and all change sign in the inverted crystal.", "Each largest value is over all polarisations of the light and directions of the field. The field's sense, which isn't given, is the one that makes r positive, and its parts' signs follow that.", "A field E changes the refractive index n by −n³rE/2.", "The groups that contain hydrogen are held in one orientation here. In a real crystal such groups often turn or are disordered, which can average their share of the effect away.", "The electrons' and the ions' parts are given for the six largest entries only.", "The remaining notes are on the crystal's structure and ground state.", "The gap in r²SCAN+rVV10 is typically 20 to 30% too narrow, by our tests."], "caution": "The crystal's structure or ground state is in some doubt; see the notes after the results.", "structure": {"cell": {"a": 5.384, "b": 6.604, "c": 12.225, "beta": 101.04}, "sites": [["Zr", "2a", 0.1814, 0.0026, 0.369], ["H", "2a", -0.0576, 0.8523, 0.9711], ["H", "2a", 0.0051, 0.9206, 0.0948], ["H", "2a", 0.1675, 0.431, 0.2221], ["H", "2a", 0.111, 0.5953, 0.1274], ["H", "2a", 0.3535, 0.9218, 0.0385], ["H", "2a", 0.4847, 0.5933, 0.1855], ["P", "2a", 0.245, 0.5037, 0.4423], ["P", "2a", 0.3814, 0.4095, 0.8087], ["O", "2a", 0.0825, 0.4995, 0.5321], ["O", "2a", 0.1157, 0.4955, 0.775], ["O", "2a", 0.0649, 0.8334, 0.041], ["O", "2a", 0.1859, 0.3187, 0.3652], ["O", "2a", 0.1864, 0.6916, 0.3693], ["O", "2a", 0.2137, 0.4761, 0.1526], ["O", "2a", 0.3553, 0.175, 0.7958], ["O", "2a", 0.4678, 0.466, 0.9345], ["O", "2a", 0.4296, -0.0066, 0.257], ["O", "2a", 0.4752, 0.0027, 0.502]], "relaxed_in": "r²SCAN+rVV10", "starting_structure": "a measured one from the Crystallography Open Database"}, "values": {"largest_r_pm_per_V": 1.13, "largest_n3r_pm_per_V": 4.36, "largest_n3r_over_the_permittivity_along_the_field_pm_per_V": 0.61, "of_the_largest_r": {"light_polarised": "at θ = 57° from z and φ = 91° from x", "field": "at θ = 32° from z and φ = −94° from x", "electrons_part_pm_per_V": 0.11, "ions_part_pm_per_V": 1.02, "clamped_permittivity_along_the_field": 7.21}, "r_pm_per_V": {"r43": 1.04, "r22": -1.03, "r52": -0.53, "r32": 0.37, "r12": 0.33, "r61": 0.27, "r63": -0.24, "r41": -0.04}, "electrons_parts_pm_per_V": {"r43": 0.01, "r22": -0.28, "r52": -0.03, "r32": 0.01, "r12": 0.1, "r61": 0.11}, "ions_parts_pm_per_V": {"r43": 1.03, "r22": -0.75, "r52": -0.51, "r32": 0.36, "r12": 0.22, "r61": 0.16}, "refractive_indices_for_light_polarised": {"at θ = 1° from z and φ = 0° from x": 1.556, "along b": 1.572, "at θ = 89° from z and φ = 180° from x": 1.617}}, "ground_state": {"method": "r²SCAN+rVV10", "program": "dft", "energy_above_hull_meV_per_atom": 14, "magnetic_order": "none"}, "notes_on_the_results": {"notes": ["The electrons' response keeps r²SCAN's own gap, which is about 5.3 eV on its k-mesh, though a mesh can miss the band edges. The cell is clamped, as above its acoustic resonances, so the part that a piezoelectric strain adds is left out.", "An assumed error of 0.06 eV/Å² in the force constants could change the largest r by about 0.42 pm/V.", "The product n³r is largest for about the same light and field as r.", "The ratio of n³r to the clamped permittivity along the field is largest for about the same light and field as r.", "The remaining notes are on the crystal's structure and ground state.", "The crystal's relaxation moved far from the starting structure."]}, "run_times": {"this_property": ["r²SCAN DFPT Raman tensors and χ⁽²⁾ with their ground state (38 atoms, 18 k-points, 40-point k-mesh for the density and further k-points of its own for the field's response): 2.6 min on 16 vCPUs (AMD EPYC).", "r²SCAN+rVV10 finite-difference Γ-point phonons with their ground state (38 atoms, 24 k-points): 25 s on one H100 GPU.", "r²SCAN DFPT permittivity and Born charges with their ground state (38 atoms, 24 k-points, further k-points of its own for the field's response): 55 s on 4 vCPUs (AMD EPYC 9R45).", "Together these used 45 vCPU-minutes and 25 s of an H100."]}}